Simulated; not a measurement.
{"formula": "ZrSe3", "space_group": "P2_1/m", "property": "the gap and the moments in a hybrid functional", "method": {"name": "a hybrid functional, starting from the crystal as relaxed in r²SCAN+rVV10", "program": "dft", "settings": {"hybrid": "r2SCAN0"}, "run_in": "r²SCAN0", "as_run": ["The DFT code calculated the crystal as relaxed in r²SCAN+rVV10, with no atom moved, in r²SCAN0, which has 25% exact exchange at every range, with the rest of exchange and correlation from r²SCAN."], "in_general": "Bands and any moments are made self-consistent in the hybrid from the ground state's magnetic order, with atoms held and without spin–orbit coupling. The less a crystal screens, the more exact exchange it needs. In our tests against 125 nonmagnetic solids' measured gaps, HSE06 was mostly nearer where PBE0 gave under 5 eV, which averaged 0.5 too wide. PBE0 was nearer above. Beyond 6.5 eV both fell short. The DFT code gives the levels and the moments, and our own scripts find the band edges among them."}, "notes": ["The DFT code calculated the crystal as relaxed in r²SCAN+rVV10, with no atom moved, in r²SCAN0, which has 25% exact exchange at every range, with the rest of exchange and correlation from r²SCAN."], "values": {"band_gap_by_r²SCAN0_in_eV": 1.87}, "structure": {"cell": {"a": 5.438, "b": 3.762, "c": 9.494, "beta": 97.56}, "sites": [["Zr", "2e", 0.2144, 0.25, 0.3435], ["Se", "2e", 0.0446, 0.25, 0.8267], ["Se", "2e", 0.6141, 0.25, 0.8326], ["Se", "2e", 0.737, 0.25, 0.4456]], "relaxed_in": "r²SCAN+rVV10", "starting_structure": "a measured one from the Crystallography Open Database"}, "notes_on_the_results": {"notes": ["Band gap (r²SCAN0): 1.87 eV, indirect, from a point near k = (0.1, 0, −0.01) to the zone-boundary point k = (0.5, 0, 0). The least direct gap is 2.20 eV, at the zone-boundary point k = (0.5, 0, 0). r²SCAN+rVV10's own gap is 0.61 eV, and its least direct gap is 0.90 eV. Here k is in the reciprocal axes of the conventional cell."]}, "run_times": {"this_calculation": ["r²SCAN0 single point (8 atoms, 80 k-points): 28 s on 16 vCPUs (Intel Xeon).", "r²SCAN0 single point with band energies (8 atoms, 80 k-points, bands at 6 k-points): 58 s on 16 vCPUs (Intel Xeon).", "Together these used 23 vCPU-minutes."]}}